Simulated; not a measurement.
{"formula": "SrGa3Al", "space_group": "I4mm", "property": "electric field gradients and quadrupole couplings", "method": {"name": "r²SCAN", "program": "dft", "known_error": "In our tests on 74 crystals, 83 quadrupole couplings of various elements lay typically 10% from the measured ones, and within 25% four times in five, though small ones can be far off."}, "notes": ["The gradients are for atoms at rest. Vzz is the tensor's principal value of largest size. A coupling is the size of eQVzz/h, for the isotope's tabulated quadrupole moment Q (Stone, IAEA, INDC(NDS)-0833, 2021). A site's number counts its element's sites in the structure's order."], "caution": "Some of these results are doubtful; see the notes after them.", "structure": {"cell": {"a": 4.452, "c": 10.747}, "sites": [["Sr", "2a", 0, 0, 0], ["Ga", "2a", 0, 0, 0.3875], ["Ga", "4b", 0, 0.5, 0.2544], ["Al", "2a", 0, 0, 0.6244]], "relaxed_in": "r²SCAN", "starting_structure": "a calculated one from the Alexandria database"}, "values": {"sites": {"Sr": {"Vzz_1e21_V_per_m2": 1.59, "asymmetry": 0.0, "isotope": "87Sr", "quadrupole_coupling_size_MHz": 11.8, "highest_NQR_line_MHz": 1.96}, "Ga1": {"Vzz_1e21_V_per_m2": -3.32, "asymmetry": 0.0, "isotope": "69Ga", "quadrupole_coupling_size_MHz": 13.7, "highest_NQR_line_MHz": 6.86}, "Ga2": {"Vzz_1e21_V_per_m2": -6.49, "asymmetry": 0.39, "isotope": "69Ga", "quadrupole_coupling_size_MHz": 26.8, "highest_NQR_line_MHz": 13.8}, "Al": {"Vzz_1e21_V_per_m2": -0.83, "asymmetry": 0.0, "Vzz_axis": "along c (towards a neighbouring Ga)", "isotope": "27Al", "quadrupole_coupling_size_MHz": 2.94, "highest_NQR_line_MHz": 0.883}}}, "ground_state": {"method": "r²SCAN", "program": "dft", "energy_above_hull_meV_per_atom": 29, "magnetic_order": "none"}, "notes_on_the_results": {"notes": ["By Löwdin's projections, Al's p orbital along the axis of Vzz holds 0.72 electrons, and the two across it 0.71 each on average. These counts move charge from anions to cations, so they compare only between sites with like neighbours, and to about 0.03 electron. In our tests an imbalance of under 0.2 electron followed the gradient poorly.", "At Sr, Ga1 and Ga2, a coarser mesh of k-points may change the gradient by up to a quarter, or by 0.04 × 10²¹ V/m² where it is small."]}, "run_times": {"this_property": ["r²SCAN single point with electric field gradients, 2 runs (5 atoms): 23 s (1,728 k-points) and 40 s (3,888 k-points) on 4 vCPUs (AMD EPYC).", "r²SCAN single point (5 atoms, 864 k-points): 17 s on 4 vCPUs (AMD EPYC).", "Together these used 5.3 vCPU-minutes."]}}